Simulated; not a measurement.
{"formula": "KVO3", "space_group": "Pbcm", "property": "relaxed structure and ground state", "method": {"name": "LDA", "program": "dft", "in_general": "The crystal is relaxed with density functional theory in a plane-wave PAW code, using LDA, the local density approximation, with spin. DFT starts from a learned potential's guess (PET-MAD or PET-OMat) where that lies near the starting structure, and from the starting structure too where the guess goes far. A few collinear magnetic orders are tried wherever a moment survives, and the relaxation keeps the starting symmetry unless such an order lowers it. All this is at 0 K, for perfectly ordered crystals, without zero-point energy, spin–orbit coupling, a Hubbard U or long-range dispersion forces.", "caveats": ["Its PAW files were made for PBE, and in tests two programs' LDA formation energies typically differed by 0.01 eV per atom, and by 0.02 in oxides."]}, "values": {"volume_Å3_per_atom": 14.39, "density_g_per_cm3": 3.19, "formation_energy_eV_per_atom": -2.581, "band_gap_eV": 3.03, "least_direct_gap_eV": 3.06, "magnetic_order": "none"}, "structure": {"cell": {"a": 4.991, "b": 10.362, "c": 5.563}, "sites": [["K", "4d", 0.0633, 0.1047, 0.25], ["V", "4d", 0.4709, 0.8419, 0.25], ["O", "4c", 0.4131, 0.25, 0], ["O", "4d", 0.1425, 0.851, 0.25], ["O", "4d", 0.4022, 0.4867, 0.25]], "relaxed_in": "LDA", "starting_structure": "a measured one from the Crystallography Open Database", "before_relaxation": {"space_group": "Pbcm", "cell": {"a": 5.176, "b": 10.794, "c": 5.68}, "sites": [["K", "4d", 0.0643, 0.1046, 0.25], ["V", "4d", 0.4765, 0.8383, 0.25], ["O", "4c", 0.4112, 0.25, 0], ["O", "4d", 0.1602, 0.8514, 0.25], ["O", "4d", 0.3893, 0.4759, 0.25]]}}, "measured": ["Measured at an unlisted temperature: a = 5.176 Å, b = 10.794 Å and c = 5.680 Å (Hawthorne and Calvo, Journal of Solid State Chemistry 22, 157, 1977; COD 1527491). The relaxed volume is 9.3% smaller. In the measured cell, the relaxed fractional coordinates put every atom within 0.14 Å of its measured place."], "notes_on_the_results": {"notes": ["Relaxed KVO₃: space group Pbcm, 20 atoms in the primitive cell, 14.39 Å³ per atom, 3.19 g/cm³", "Neighbours: K has 8 O at 2.63 to 3.00 Å [2 more O at 3.39 Å]. V has 4 O (1 at 1.63, 1 at 1.64 and 2 at 1.78 Å) [VO₄ tetrahedron, angles 103 to 111°]. O1 has 2 V at 1.78 Å (142° apart) and 2 K at 2.69 Å. O2 has 1 V at 1.64 Å and 4 K (1 at 2.66, 1 at 2.75 and 2 at 3.00 Å). O3 has 1 V at 1.63 Å and 2 K at 2.63 and 2.94 Å. The shortest V–V distance is 3.37 Å, K–V 3.38 Å and K–K 3.58 Å.", "Formation energy: −2.581 eV per atom, from bcc K (space group Im-3m), bcc V (space group Im-3m) and O₂ molecules.", "Magnetism: no moments survive from a start with parallel spins.", "Band gap (LDA): 3.03 eV, indirect, from a point near k = (0.5, 0, 0.4) to the zone-boundary point k = (0.5, 0, 0). The least direct gap is 3.06 eV, at the zone-boundary point k = (0.5, 0, 0). Here k is in the reciprocal axes of the conventional cell."]}, "run_times": {"this_calculation": ["LDA single point, 2 runs (20 atoms): 12 s (36 k-points, spin-polarised) and 13 s (144 k-points) on 4 vCPUs (AMD EPYC).", "LDA relaxation (20 atoms, 36 k-points, 8 steps): 18 s on 4 vCPUs (AMD EPYC).", "LDA single point with band energies (20 atoms, 36 k-points, bands at 73 k-points): 7 s on 16 vCPUs (AMD EPYC).", "LDA single point with band energies (20 atoms, 36 k-points, bands at 18 k-points): 10 s on 4 vCPUs (AMD EPYC).", "Together these used 5.4 vCPU-minutes."]}}